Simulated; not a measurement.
{"film": "amorphous In–Ga–Zn oxide (In:Ga:Zn = 5:1:6)", "defect": "one or two trapped holes", "series": "Trapped holes in amorphous In–Ga–Zn oxide (In:Ga:Zn = 5:1:6), from site to site", "method": "Plane-wave PAW DFT in our DFT code, at the one k-point (¼, ¼, ¼) and at the film's own fixed lattice. r²SCAN found the structures, with the middle of a smooth cutoff at 330 eV in the searches and then at 540 eV. HSE06, DD-PBE0 and HISS are single points at those structures, at 510 eV. DD-PBE0 has 1/ε∞ = 0.256 of exact exchange, by the film's calculated ε∞, and HISS is a double range-separated hybrid. An even number of electrons was relaxed without spin, and then tested for a lower magnetic state in r²SCAN, but not in the hybrids. \"HSE06, relaxed\" is no single point, but has each structure converged again in HSE06. At each charge DFT relaxed starting structures about the site. Where a first round of those gave a form of the wanted sort, with an even number of electrons, a learned potential proposed more. The lowest form of that sort was taken, which needn't be the lowest in the cell. Where hops were searched, it then settled, step by step, into any lower minimum that it reaches with its charge kept, either over less than 0.2 eV or, if that minimum is no hop away, by a way no higher than its lowest hop. The film wasn't annealed about it. No atom comes or goes, and charge 0 is the perfect film. At +2 two O are bonded, as a peroxide. The first starts lay within about 3.5 Å of the chosen O, and were followed wherever they relaxed to. At +1 one hole is trapped, within 4.2 Å of the chosen O, and may lie on other atoms. A single hole counts as trapped if two atoms have at least 0.45 of its spin in r²SCAN, by Hirshfeld's moments. r²SCAN tends to spread a hole, and to distort the film too little about it. It may find none where a hybrid would, and the hybrids' single points may bind one too weakly. That, or a missed form, would make the correlation energy U too low. So a hole was also relaxed in HSE06 directly, with the metals pushed back from one O near the defect, and the spin set there. It began from r²SCAN's lowest minimum, or from the form with no hole, and r²SCAN's starts may include its result. In \"HSE06, relaxed\", levels and comparisons between sites take the lower of the two forms, unless that hole went over 4.2 Å away. Where it's over 0.1 eV the lower, those comparisons leave out the other methods' values that involve this charge, as a film's means always do. They leave out those values in every method where HSE06's hole didn't stay at the defect, and r²SCAN's lies over 0.2 eV above one that spread or went elsewhere. A formation energy has the Fermi level at the same method's conduction edge and has Kumagai and Oba's correction for a charge's images. A level (q/q′) is the Fermi level at which those charges' lowest forms tie. Unless they say otherwise, levels are counted from the same method's conduction edge in the perfect cell, with its atoms at rest, so a positive one is in the band. The valence edge is that cell's highest filled level, and a level under it means that the holes would rather be in the band. Two charges' forms may lie at different places, and what is calculated from both then includes the energy of that move. The edges are from a 2×2×2 mesh through Γ. Electrons that spread over more than a quarter of the atoms are the band's, and give no value. Atoms' charges and spins, lengths and harmonic wavenumbers are r²SCAN's, the last with all but the defect's own atoms held. A free energy adds the ideal gases, those atoms' modes and an O₂'s spin states, less the chosen O's three modes for each O of the film that those atoms include or replace, and no other change in the film's vibrations or edges. To see whether the glass itself had relaxed, each of r²SCAN's forms was undone and relaxed, which can miss a gain. A form one hop away wasn't, and may include one. It's the end of a hop that was recorded, and others may end lower. In, Ga and Zn count as bonded to O, F or N within 2.65, 2.35 and 2.5 Å, and to Cl within 0.35 more. Two anions are bonded within 2.1 Å, or 2.3 with Cl. A metal's count of O leaves out an added O₂. Its bond to O is broken or made if it passes that length by 0.15 Å on both sides. Coordinates are in Å from the middle of the defect's anions, or from the O that has most of a lone hole, as are a form's distances to the chosen site and to other forms. The film's change leaves out any atom that is added or taken out, with its bonds.", "film's_making": "The film is modelled by 7 cubic, periodic and stoichiometric cells of 162 atoms, with no surface and no hydrogen of their own. A learned potential cooled each from a melt, at 10 K/ps from 1,900 to 700 K, at no pressure. 1 more of this film's cells was dropped for beginning to crystallise. r²SCAN relaxed the cells to zero pressure, though a cube keeps a shear stress of about 1 GPa, and aged them: it put a vacancy (neutral, and +2) or a proton at each O, or a hydride beside each metal atom, relaxed, undid that and relaxed again, and kept any form that was over 0.04 eV lower with no O–O or metal–metal bond. A wider search can still find lower ones. A sputtered or ALD film isn't made so, and its structure may differ.", "known_errors": "At 30 sites of ten such defects in three compositions, r²SCAN's search was repeated with up to twice the starts and other random shakes. Of their 55 forms, 51 kept their energy within 0.05 eV. The other four differed by 0.3 to 0.5 eV (20 to 35% of r²SCAN's mean gap), two each way, so a search can miss a lower form. In cells four times as large, relaxed again in r²SCAN at the lower cutoff and with no new search, 55 formation energies moved by 0.13 eV, and 39 levels by 0.12 (root mean squares; both about 9% of that gap). Those of charged added O, of two holes and of two trapped electrons moved by up to 0.5. One lone hole spread further there. At the same structures, 16 r²SCAN levels differed in VASP by 0.04 eV, and 47 formation energies by 0.08 (root mean squares; 3 and 6% of that gap). From each method's conduction edge, 27 two-electron levels of added O, and of N, F or Cl in an O's place, lay on average 0.60 eV higher in r²SCAN than in the RPA with G₀W₀'s edge, and 0.42 higher in HSE06 (20 and 14% of G₀W₀'s gap). DD-PBE0's and HISS's differed from the RPA's by 2 and 4% of it (root mean squares).", "lab_check": "No energy or level of this defect in an amorphous film was compared with a measurement, so those and their trends with composition are unchecked. We found no sound measured energy of a peroxide of In, Ga or Zn. In crystals, the enthalpies of making Li₂O₂, SrO₂ and BaO₂ from their metals' oxides and O₂ were compared with measured ones, at 298 K and with r²SCAN's harmonic modes. HSE06's were too high by 0.29 eV for each added O (a root mean square; 49% of their size), which misses our bar of 0.2 eV, DD-PBE0's by 49%, HISS's by 41% and r²SCAN's by 27%. HSE06's changes between metals were off by 17% of the measured changes, within our bar of 50%. In crystalline β-Ga₂O₃ a spin resonance is put down to a hole that traps itself on one O, though that is disputed. r²SCAN's search found none there, which is a miss. HSE06's direct relaxation was added after that, and so doesn't count, but traps one, with its level 0.14 eV (3% of the gap) over the valence edge. HSE06's gap of amorphous InGaZnO₄ is 21% under measured ones, and DD-PBE0's and HISS's are 8 to 9% over.", "cell": {"atoms": "In30 Ga6 Zn36 O90", "side_Å": 12.78, "film's_density_g/cm³": 6.14}, "site": "cell 3, site 90, an O that was chosen for having the largest share of its cell's highest filled level in r²SCAN", "that_O_in_the_perfect_film": {"its_metals_(and_how_many_O_each_has)": "Zn at 1.87 Å (4 O), Zn at 1.87 Å (4 O), Zn at 1.93 Å (4 O)", "Bader_charge_e": -1.28, "electron's_potential_energy_over_the_mean_at_O_eV": 0.71, "atoms_within_3.5_Å_of_it_xyz": "O 0.00 0.00 0.00; Zn 0.62 0.84 1.55; Zn -1.76 0.04 -0.63; Zn 0.04 -1.89 0.36; O 0.79 -2.12 -1.46; O 0.63 2.70 0.85; O 1.14 -2.04 2.00; O -1.85 -1.23 -2.24; O -2.95 -0.44 1.04; In 2.30 -0.63 -2.17; O -2.53 1.80 -0.89; O -0.51 0.48 3.20; O 2.52 0.79 2.06; In 1.54 2.86 -1.06; O 3.38 -0.53 -0.39; O -1.45 -3.11 0.27; Zn 2.89 -1.16 1.51; Ga -0.24 -1.79 -2.98"}, "cell's_gap_eV": {"r²SCAN": 0.97, "HSE06": 2.08, "DD-PBE0": 2.82, "HISS": 2.95, "HSE06, relaxed": 2.13}, "calculated_static_permittivity_in_the_correction": 13.6, "charges": [{"charge": "+2", "starting_structures": "52, of which 3 shared their charge with a band, or had no bond to hold it", "it_is": "a peroxide ion", "bonds": ["O–O at 1.505 Å"], "its_anions": [{"atom": "O", "its_metals_(and_how_many_O_each_has)": "Zn at 1.97 Å (4 O), Zn at 2.07 Å (4 O), Zn at 2.38 Å (5 O)", "Bader_charge_e": -0.71}, {"atom": "O", "its_metals_(and_how_many_O_each_has)": "Zn at 2.06 Å (5 O), In at 2.22 Å (6 O), In at 2.43 Å (5 O)", "Bader_charge_e": -0.73}], "from_the_chosen_site_Å": 3.64, "film's_change": {"furthest_move": "O by 1.02 Å", "move_over_0.5_Å": "4 O", "bonds_broken": "3 In–O and 3 Zn–O", "bonds_made": "1 In–O and 2 Zn–O"}, "atoms_within_3.5_Å_xyz": "O 0.14 -0.73 0.10; O -0.14 0.73 -0.10; Zn -0.28 0.69 1.96; Zn 2.07 -0.73 -0.32; Zn -1.03 -1.81 -1.21; In -0.93 1.08 -2.14; O -2.43 -0.44 -1.44; O 2.64 1.06 0.43; O -1.96 -0.36 2.10; In 1.27 2.71 -0.11; O -0.42 -0.99 -2.88; Zn -3.11 -0.17 0.43; O -0.46 2.96 -1.37; Zn -1.08 -2.10 2.30; O 1.11 0.01 3.10; O 2.57 -0.19 -2.14", "its_own_atoms'_wavenumbers_cm⁻¹": [825, 458, 409, 315, 286, 224], "formation_energy_eV": {"r²SCAN": 2.5, "HSE06": 2.85, "DD-PBE0": 3.51, "HISS": 3.66, "HSE06, relaxed": 2.91}, "of_which_the_images'_correction_in_r²SCAN_eV": 0.45}, {"charge": "+1", "starting_structures": "12, of which 12 spread the hole over many atoms", "no_form_in_r²SCAN": "r²SCAN found none here.", "the_hole_as_it_relaxed_in_HSE06_directly,_with_that_method's_lengths_and_spins": {"atoms_with_at_least_0.1_of_the_hole's_spin": [{"atom": "O", "its_metals_(and_how_many_O_each_has)": "Zn at 1.93 Å (4 O), Zn at 1.95 Å (4 O), Zn at 2.01 Å (4 O)", "spin": 0.57}, {"atom": "O", "its_metals_(and_how_many_O_each_has)": "Ga at 1.90 Å (4 O), Zn at 1.99 Å (4 O), Zn at 2.15 Å (4 O), In at 2.22 Å (6 O)", "spin": 0.23, "from_the_first_Å": 2.42}], "from_the_chosen_site_Å": 0.07, "from_the_other_charges'_forms_Å": {"+2": 3.6}, "film's_change": {"furthest_move": "O by 0.23 Å"}, "formation_energy_eV": {"HSE06, relaxed": 1.87}, "notes": ["This is from a second start. From the first, which isn't counted, the hole went to an O 4.5 Å away, where it lies 0.20 eV lower."]}}], "levels_from_the_conduction_edge_eV": {"(+2/0)": {"r²SCAN": -1.25, "HSE06": -1.43, "DD-PBE0": -1.75, "HISS": -1.83, "HSE06, relaxed": -1.45}, "(+2/+1)": {"HSE06, relaxed": -1.04}, "(+1/0)": {"HSE06, relaxed": -1.87}}, "those_levels_over_the_valence_edge_eV": {"(+2/0)": {"r²SCAN": -0.28, "HSE06": 0.65, "DD-PBE0": 1.07, "HISS": 1.12, "HSE06, relaxed": 0.68}, "(+2/+1)": {"HSE06, relaxed": 1.09}, "(+1/0)": {"HSE06, relaxed": 0.26}}, "correlation_energy_U,_the_second_electron's_level_less_the_first's_eV": {"HSE06, relaxed": -0.83}, "notes": ["In r²SCAN the level (+2/0) is under the valence edge, so that charge's holes would rather be in the band."], "note_on_the_runs": "A run of rough relaxations has up to four, with the time of all and the steps of the longest.", "run_times": ["rough r²SCAN relaxations of a search, in our DFT code, 33 runs (162 atoms): 187 to 1,411 s each on 4 vCPUs (AMD EPYC, Intel Xeon).", "relaxations with a learned potential, and not DFT (162 atoms): 7 s on one shared H100.", "r²SCAN relaxation and single point, in our DFT code, 2 runs (162 atoms): 206 to 375 s each on 8 vCPUs (AMD EPYC, Intel Xeon).", "single points in HSE06, DD-PBE0, HISS, with the search for lower states, in our DFT code (162 atoms): 56 s on one H100.", "HSE06 relaxation and single point, in our DFT code, 3 runs (162 atoms): 28 to 103 s each on one H100.", "r²SCAN force constants by finite differences, in our DFT code, 2 runs (162 atoms): 198 to 282 s each on 8 vCPUs (AMD EPYC).", "r²SCAN relaxation and single point, in our DFT code (162 atoms): 16 s on one H200.", "rough r²SCAN relaxations of a search, in our DFT code (162 atoms): 49 s on 8 vCPUs (AMD EPYC).", "single points in HSE06, DD-PBE0, HISS, with the search for lower states, in our DFT code (162 atoms): 36 s on one H200.", "HSE06 relaxation and single point, in our DFT code (162 atoms): 24 s on one H200.", "single points in r²SCAN, HSE06, DD-PBE0, HISS, with the search for lower states, in our DFT code (162 atoms): 139 s on one H200.", "single points in HSE06, with the search for lower states, in our DFT code (162 atoms): 37 s on one H200."]}